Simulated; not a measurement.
{"formula": "Sr2ScSbO6", "space_group": "P2_1/c", "property": "point defect", "of": {"defect": "Si on Sb's site"}, "method": {"name": "HSE06 supercell at one k-point, with the atoms held where r²SCAN left them after a search in PBEsol, and corrected for its size", "program": "VASP 6.6.1, with our DFT code for the band gap and the permittivities, and pydefect 0.10.1 for the correction", "known_error": "Only two deep acceptors' levels were checked, which were 0.06 and 0.13 eV deeper than measured; it binds localised holes less deeply than our study in r²SCAN, by up to 2 eV in the widest gaps."}, "notes": ["Charges from +3 to −1 were calculated, in a supercell of 80 atoms whose images lie 11.4 Å apart. There, at one mean-value k-point, away from Γ, VASP relaxed 18 defect structures with PBEsol, and then, with r²SCAN, the best at each charge that the defect held. A relaxation stops, often at its first step in the second functional, once it is predicted to gain under 4 meV more in the first or 8 meV in the second, and that gain is counted. One that runs out of steps may have up to 50 meV left. The size correction (after Kumagai and Oba) uses a static permittivity of 18 to 21 by axis.", "Each charge's spin was chosen at a k-point that splits degenerate levels, and in PBEsol unless another came close there, so a higher one may be the true one. Only the nearest neighbours are listed, so longer bonds may be left out.", "The remaining notes are on the crystal's structure and ground state.", "The gap in r²SCAN is typically 20 to 30% too narrow, by our tests."], "caution": "Some of these results are doubtful; see the notes after them.", "values": {"host_band_gap_eV": 5.71, "stable_charges": null, "transition_levels": [{"charges": "+2/+1", "above_valence_band_eV": null, "below_conduction_band_eV": null}, {"charges": "+1/0", "above_valence_band_eV": null, "below_conduction_band_eV": null}, {"charges": "0/-1", "above_valence_band_eV": 1.1, "below_conduction_band_eV": 4.6}]}, "structure": {"cell": {"a": 5.7, "b": 5.689, "c": 9.848, "beta": 125.3}, "sites": [["Sr", "4e", 0.254, 0.0167, 0.7503], ["Sc", "2a", 0, 0, 0], ["Sb", "2d", 0.5, 0, 0.5], ["O", "4e", 0.2001, 0.0074, 0.2568], ["O", "4e", 0.2641, 0.7212, 0.0296], ["O", "4e", 0.3098, 0.2333, 0.0297]], "relaxed_in": "r²SCAN", "starting_structure": "a calculated one from the Materials Project"}, "ground_state": {"method": "r²SCAN", "program": "our DFT code", "energy_above_hull_meV_per_atom": 0, "magnetic_order": "none"}, "notes_on_the_results": {"notes": ["VASP then ran HSE06 on five of the defect's structures and on the perfect cell, with the atoms held. Those are the states that were stable in r²SCAN or might become so, and the hybrid hasn't tested any other charge. The valence-band top is the perfect cell's highest level, moved by r²SCAN's step from its k-point to the true top, and the gap of 5.7 eV is HSE06's by our DFT code. These values leave out spin–orbit coupling, which hardly changes the ground state's gap.", "The study in r²SCAN has these doubts. At a charge of +1, but for the move of the valence-band top to HSE06's, holes are bound hardly more deeply than in the perfect crystal, if at all, and may lie on the host. So that charge isn't counted. By this method a hole also traps itself in the perfect crystal, by 0.47 eV, so no more than the rest of its depth binds it to the defect. Whether a charge more positive than 0 is stable isn't known, since that turns on an energy that this method can't give. The hybrid ran only on its structures, so a level beside a charge of +1 isn't settled here either.", "As the Fermi level rises through the gap, the defect's charge seems to go from +2 to +1, then 0, then −1. (+2/+1) isn't settled, and came out 0.47 eV above the valence-band top and 5.24 eV below the conduction-band bottom. (+1/0) isn't settled, and came out 0.55 eV above the valence-band top and 5.16 eV below the conduction-band bottom. (0/−1) lies 1.10 eV above the valence-band top and 4.60 eV below the conduction-band bottom.", "Counting from the valence-band top, the study from r²SCAN's energies, in the same gap, has (+2/+1) at 0.81 eV; (+1/0) unsettled at 0.97 eV; (0/−1) at 1.41 eV. That study's energy at a charge of 0 isn't plain r²SCAN's, whose self-interaction tends to spread a carrier. The trapped hole's energy is taken from its orbital, as calculated in the same structure without that carrier. Not all of that study's levels are settled.", "At a charge of −1, it has 6 O at 1.85 Å, where Sb had 6 O at 1.98 Å. At a charge of 0, with one unpaired electron and 85% of the atoms' spin on two O, it has 6 O at 1.78 to 1.87 Å, where Sb had 6 O at 1.98 Å. At a charge of +1, with two unpaired electrons and 86% of the atoms' spin on six O, it has 6 O at 1.80 Å, where Sb had 6 O at 1.98 Å. At a charge of +2, with three unpaired electrons and 85% of the atoms' spin on six O, it has 6 O at 1.79 Å, where Sb had 6 O at 1.98 Å.", "At a charge of +2, HSE06 leaves a force of 1.0 eV/Å, net of any in the perfect cell, on an atom, so that state might gain up to some tenths of an eV by relaxing. With self-interaction taken out, the study in r²SCAN traps a hole 1.41 eV from the valence-band top, at a charge of 0. Methods can differ by half an eV or more on such a carrier, even on one structure.", "HSE06 often makes so wide a gap too narrow, by a few tenths of an eV or, in the widest, by over 2 eV, so levels may lie further from one edge or both than is given, and one just inside the true gap may be missed."]}, "run_times": {"this_property": ["Our DFT code, r²SCAN single point (20 atoms, 36 k-points): 11 s on 4 vCPUs (Intel Xeon 6975P-C).", "Our DFT code, HSE06 single point with band energies (20 atoms, 24 k-points, bands at 3 k-points): 95 s on 16 vCPUs (Intel Xeon).", "Our DFT code, r²SCAN single point with band energies (20 atoms, 80 k-points, bands at 4 k-points): 30 s on 4 vCPUs (Intel Xeon).", "Our DFT code, r²SCAN DFPT Γ-point phonons, permittivity and Born charges with their ground state (20 atoms, 36 k-points, further k-points of its own for the field's response): 43 s on 16 vCPUs (AMD EPYC).", "pydefect, finite-size charge corrections, 30 runs: 2 to 3 s each on 4 vCPUs, summing to 72 s.", "Its runs, timed or not, include those on the perfect crystal, and the semilocal search for the defect's structures."]}}